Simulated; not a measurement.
{"formula": "NbNiAuZn", "space_group": "P4mm", "property": "Bader charges", "method": {"name": "r²SCAN, with Bader's analysis of the density", "program": "our DFT code", "known_error": "In our tests on over 100 crystals, our DFT code's and VASP's mean charges of an element differed by 0.01 e in the median, and by about 0.3 e at most, in perchlorates, where our DFT code's match a calculation with all the electrons."}, "notes": ["A Bader charge is not an oxidation state: in a salt it's usually smaller, and in an alloy it also counts how the atoms share the space.", "Our own script averages the atoms' charges, and gives any maximum of the density on a bond between two like atoms of a non-metal or metalloid to those atoms.", "Electrons between the atoms, as in an electride, count as an atom's unless the density has a maximum there.", "The values leave out spin–orbit coupling."], "values": {"mean_charges_e": {"Nb": 0.96, "Ni": -0.57, "Au": -0.71, "Zn": 0.32}, "mean_basin_volumes_Å3": {"Nb": 14.3, "Ni": 13.2, "Au": 19.4, "Zn": 11.6}}, "structure": {"cell": {"a": 2.846, "c": 7.226}, "sites": [["Nb", "1a", 0, 0, 0], ["Ni", "1b", 0.5, 0.5, 0.2399], ["Au", "1b", 0.5, 0.5, 0.7026], ["Zn", "1a", 0, 0, 0.4387]], "relaxed_in": "r²SCAN", "starting_structure": "a calculated one from the Alexandria database"}, "ground_state": {"method": "r²SCAN", "program": "our DFT code", "energy_above_hull_meV_per_atom": 35, "magnetic_order": "none"}, "run_times": {"this_property": ["Our DFT code, r²SCAN single point with Bader charges (4 atoms, 3,468 k-points): 38 s on 4 vCPUs (AMD EPYC)."]}}